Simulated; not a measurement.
{"material": "amorphous Sn₇₅In₁₄W₁₁ oxide", "family": "amorphous oxide semiconductors", "design": {"base": "Sn", "second": "In", "second_percent": 14, "third": "W", "third_percent": 11, "fourth": null, "fourth_percent": 0}, "nominal_atomic_percent": {"In": 4.61, "O": 67.11, "Sn": 24.67, "W": 3.62}, "method": "The learned potential PET-MAD-S 1.6 cooled 6 melts of about 101 atoms (starting temperature 3200 to 3800 K) at 71 to 83 K/ps, with its pressure corrected to DFT's, to 45% of their starting temperature, and then to 300 K in a few ps. r²SCAN+rVV10 then relaxed each glass's atoms and volume at 0 K. Springs kept the hot anions from pairing. So fast a quench leaves more disorder than a real glass has, and the composition may really crystallise or unmix. VASP then calculated the cells in r²SCAN+rVV10 at one k-point, without spin. A cell counts as relaxed if no force is over 0.15 eV/Å. A learned potential proposes how the ions follow a strain or a field, and directions in which it slides are pinned. That can leave one cell's modulus a fifth too high. The moduli are Voigt's averages, an upper bound. Neighbours are counted within 1.32 times the cation's usual distance to its three nearest anions, and their means are over the cations. The mean bond length averages each kind of bond's median. The formation energy is from the elements' crystals and molecules, whose runs had their own cutoff and k-meshes, with no correction. The electrons' responses are plain r²SCAN's. ε∞ is from our DFT code, by perturbation theory on a 3×3×3 mesh, with the cells as VASP had relaxed them. The ions' part of κ is VASP's, with Born charges from a finite field at one k-point. The spectrum is VASP's, of independent electrons on a 3×3×3 mesh, with the empty bands raised by HSE06's shift. Tauc's line is fitted where α is 30,000 to 200,000 per cm, and no gap is given where it ends well below the cells' lowest transitions. The index is at 633 nm, from our DFT code's ε∞, with that spectrum's dispersion.", "check_against_measurements": {"summary": "Against measurements on dense films and bulk glasses of oxides and oxynitrides, this method's mean error, and its root-mean-square error in a change, were: density 1% low and 5% (45 cases); Young's modulus 18% low and 21% (29 cases); index 1% high and 3% (34 cases); dielectric constant κ 3% low and 37% (76 cases); Tauc gap 13% low and 23% (31 cases, and 1 with no value). Over amorphous materials of all sorts, they were 1% high and 2% for 50 bond lengths, and 1% high and 13% for 53 coordination numbers. No formation energy or thermal conductivity was compared. Those cases had ε∞ from VASP's finite field at one k-point, so the index and κ with our DFT code's ε∞ haven't been compared with measurements.", "properties": {"density": {"bar": "met", "least_change_taken_as_resolved": "12%"}, "Young's modulus": {"bar": "missed, with an error in a change of 21% (23% among films), against a bar of 11% and 64% for predicting no change", "least_change_taken_as_resolved": "26%"}, "refractive index": {"bar": "missed, with an error in a change of 4.1% among films, against a bar of 3.5% and 19% for predicting no change", "least_change_taken_as_resolved": "7%"}, "dielectric constant κ": {"bar": "missed, with an error in a change of 37% (45% among films), against a bar of 15% and 90% for predicting no change", "least_change_taken_as_resolved": "57%"}, "mean bond length": {"bar": "missed, with an error in a change of 2.7% among films, against a bar of 2% and 22% for predicting no change", "least_change_taken_as_resolved": "4%"}, "mean coordination number": {"bar": "missed, with an error in a change of 13% (15% among films), against a bar of 10% and 69% for predicting no change", "least_change_taken_as_resolved": "17%"}}}, "density_g_per_cm3": {"mean": 6.642, "standard_error": 0.045, "cells": 6}, "youngs_modulus_gpa": {"mean": 108.74, "standard_error": 4.352, "cells": 6}, "refractive_index": {"mean": 2.131, "standard_error": 0.016, "cells": 4}, "static_dielectric_constant": {"mean": 15.754, "standard_error": 0.924, "cells": 4}, "tauc_gap_ev": {"mean": 2.89, "standard_error": 0.083, "cells": 4}, "mean_coordination": {"mean": 5.805, "standard_error": 0.056, "cells": 6}, "mean_bond_length_angstrom": {"mean": 2.06, "standard_error": 0.005, "cells": 6}, "formation_energy_ev_per_atom": {"mean": -1.803, "standard_error": 0.003, "cells": 6}, "reuss_lower_bound_on_youngs_modulus_gpa": 95.422, "neighbours": {"In": {"O": {"number": 5.893, "median_distance_angstrom": 2.165}}, "O": {"In": {"number": 0.404, "median_distance_angstrom": 2.165}, "Sn": {"number": 2.145, "median_distance_angstrom": 2.064}, "W": {"number": 0.297, "median_distance_angstrom": 1.885}}, "Sn": {"O": {"number": 5.833, "median_distance_angstrom": 2.064}}, "W": {"O": {"number": 5.5, "median_distance_angstrom": 1.885}}}, "spectrum": {"note": "Near and below the gap it includes the defect states that so fast a quench leaves.", "photon_energy_ev": [1.9, 2.4, 2.9, 3.4, 3.9, 4.4, 4.9, 5.4, 5.9], "epsilon_2": [0.0, 0.008, 0.104, 0.301, 0.659, 1.137, 1.768, 2.456, 2.949]}, "notes_on_the_results": {"remarks": ["HSE06's highest filled and lowest empty levels at Γ, which may be a defect's, lie 2.58, 2.42, 2.43, 2.80 eV apart in the cells. It puts the six levels on each side of the gap 1.10 eV further apart, on average, than r²SCAN does.", "Tauc's line is fitted to the cells' mean r²SCAN spectrum of independent electrons, raised by that much, where α is 30,000 to 200,000 cm⁻¹. α first reaches 10,000 cm⁻¹ at 3.10 eV and 100,000 cm⁻¹ at 4.35 eV.", "The cells' own indices are 2.144, 2.169, 2.098, 2.111, and those cells' mean density is 6.629 g/cm³."]}, "run_times": ["r²SCAN response to a field in our DFT code, 4 runs (101 to 102 atoms): 33 to 36 s each on one H100."]}